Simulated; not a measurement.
{"formula": "Ca2YSbO6", "space_group": "R-3", "property": "refractive index and optical absorption", "method": {"name": "r²SCAN by independent particles, moved to HSE06's gap, without excitons, local fields, phonons or spin–orbit coupling", "program": "dft", "known_error": "In our tests on 54 crystals with direct gaps over 1.2 eV, it missed the refractive index measured below the gap by 3% on average, while Abbe numbers were about a quarter too high, and absorption near the edge was often only half the measured."}, "notes": ["If p, d or f levels of Sb form a band edge, spin–orbit coupling mixes them, which can shrink the spread between polarisations.", "The remaining notes are on the crystal's structure and ground state.", "The gap in r²SCAN is typically 20 to 30% too narrow, by our tests."], "structure": {"cell": {"a": 5.765, "c": 13.951}, "sites": [["Ca", "6c", 0, 0, 0.2703], ["Y", "3a", 0, 0, 0], ["Sb", "3b", 0, 0, 0.5], ["O", "18f", 0.0331, 0.416, 0.2506]], "relaxed_in": "r²SCAN", "starting_structure": "a calculated one, made by putting other elements into a structure from the Materials Project or the Crystallography Open Database and relaxing it with the learned potential PET-OMat"}, "values": {"refractive_index_at_long_wavelengths": 1.86, "electronic_permittivity": 3.46, "refractive_index_at_589_nm": 1.89, "refractive_index_at_589_nm_by_polarisation": {"across c": 1.9, "along c": 1.87}, "birefringence_at_long_wavelengths": 0.029, "birefringence_at_589_nm": 0.031, "abbe_number": 46, "onset_of_direct_absorption_at_1_per_μm_eV": 6.13, "onset_above_band_gap_eV": 0.34, "onset_of_direct_absorption_at_10_per_μm_eV": 6.48, "direct_absorption_at_589_nm_per_μm": 0, "efficiency_of_an_ideal_solar_cell_0.5_μm_thick_by_direct_absorption_percent": 0.0}, "ground_state": {"method": "r²SCAN", "program": "dft", "energy_above_hull_meV_per_atom": 26, "magnetic_order": "none"}, "notes_on_the_results": {"notes": ["Every transition is moved up by 0.96 eV, which makes the least direct gap 6.10 eV, as in HSE06. The band gap in HSE06 is 5.80 eV, and without phonons nothing is absorbed between the two.", "The transition across r²SCAN's least direct gap, at Γ, is allowed: its Kane energy 2|p|²/m is 3.09 eV, as a mean over polarisations (0.00 across c and 9.3 along c). Another strong transition lies only 0.13 eV higher, and isn't counted.", "Some polarisation reaches 1 per μm at 6.10 eV, and at 6.19 eV all of them do, a spread of 0.08 eV. By axis, it is first reached at 6.19 eV across c and 6.10 eV along c.", "Up to 13 eV, the mean ε₂, smoothed, has peaks of 4.6 at 7.9 eV, 5.4 at 8.7 eV and 5.3 at 10.0 eV.", "The onsets share the error of HSE06's gap. In our tests on crystals other than halides to which it gave 4 to 6 eV, HSE06 missed 14 measured band gaps by 0.4 eV on average, nearly always too narrow, and 28 edges of absorption by as much, either way.", "The remaining notes are on the crystal's structure and ground state.", "The crystal lies 26 meV per atom above another structure of this formula, one from our own calculations in space group P2_1/c."]}, "run_times": {"this_property": ["HSE06 single point with band energies (10 atoms, 50 k-points, bands at 3 k-points): 9 s on 16 vCPUs (AMD EPYC).", "r²SCAN single point with independent-particle optics, 2 runs (10 atoms, 5×5×5 k-mesh): 9 s (1 k-point for the optics, 35 empty bands) and 2.0 min (45 empty bands) on 4 vCPUs (AMD EPYC).", "Together these used 11 vCPU-minutes."]}}